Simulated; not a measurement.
{"formula": "CaPt4Sb2", "space_group": "P4_2/mnm", "property": "optical response and colour of a metal", "method": {"name": "r²SCAN", "program": "dft", "known_error": "In our tests on 21 metals, its reflectance near 633 nm missed the measured one by 4 percentage points in the median, but by 19 to 28 in copper, TiN and AuAl₂, and in an earlier test by 38 in VN."}, "notes": ["The spectrum is that of independent particles, without local fields or spin–orbit coupling. The free electrons' damping isn't calculated, but taken as 0.1 eV. The transitions between bands are smeared by 0.1 eV, and their lifetimes, which would smooth peaks and dips, are left out.", "A reflectance is a flat surface's at normal incidence, and the colour is that of its mirror reflection in daylight. They and ε are means over polarisations. The film is free-standing and has that mean ε, and the sunlight is AM1.5G. The sphere is far smaller than the wavelength, and a value for a range is a mean over photon energy.", "The lowest plasmon is taken as the first energy at which ε₁ rises through zero with an ε₂ under 2, or under 5 if that zero is sharp. The strongest peak of energy loss can lie far higher. Over 8 eV ε₁ often grazes zero, so the plasmon can be many eV wide, and another zero could have counted. Its energy hasn't been tested against measurement."], "values": {"unscreened_plasma_energy_of_free_electrons_eV": 3.53, "least_unscreened_plasma_energy_over_polarisations_eV": 3.34, "polarisation_of_plasmon_and_onset": "along c", "lowest_plasmon_eV": 14.22, "interband_onset_eV": null, "reflectance_percent": {"450 nm": 45, "550 nm": 53, "633 nm": 51, "650 nm": 52}, "permittivity_at_633_nm": {"ε1": -1.0, "ε2": 15}, "interband_ε2": {"0.5 eV": 60, "0.75 eV": 72, "1 eV": 35, "1.25 eV": 32, "1.5 eV": 23, "2 eV": 15, "3 eV": 9.9, "5 eV": 6.7}, "plasmonic_quality_−ε1/ε2_at_633_nm": 0.07, "colour_CIELAB": {"L*": 77, "a*": -2, "b*": 6, "C*": 7}, "sunlight_absorbed_by_an_opaque_piece_percent": 42, "daylight_through_a_10_nm_film_percent": 30, "width_of_hyperbolic_range_eV": 0.0, "absorption_of_a_small_sphere_in_water_um2_per_um3": {"400 to 700 nm": 20, "700 to 1350 nm": 5.7}, "mean_interband_ε2_from_800_to_2500_nm": 45}, "structure": {"cell": {"a": 8.133, "c": 4.155}, "sites": [["Ca", "2a", 0, 0, 0], ["Pt", "8i", 0.1635, 0.5822, 0], ["Sb", "4f", 0.2787, 0.2787, 0]], "relaxed_in": "r²SCAN", "starting_structure": "a guess, made by putting other elements into a known structure and scaling its cell"}, "ground_state": {"method": "r²SCAN", "program": "dft", "energy_above_hull_meV_per_atom": 130, "magnetic_order": "none"}, "notes_on_the_results": {"notes": ["The free electrons' plasma energy is 3.53 eV (3.3 across c and 3.9 along c). The plasmon is given for light polarised along c, where the crystal conducts best. That polarisation's ε₁ first rises through zero at 0.43 eV, but with an ε₂ of 58 that is too damped to count as a plasmon. The lowest zero that is sharp, or has little loss, is the plasmon at 14.22 eV.", "Up to 8 eV, the mean ε₂ of the transitions between bands has a local peak of 74 at 0.7 eV. For light polarised along c, the ε₂ of the transitions between bands is already over 1 at 0.3 eV, the lowest energy that is looked at, so no onset is given. A clear window, in which it stays under 1 just above the plasmon, is looked for only where the plasmon lies under 5 eV.", "At 633 nm, by axis, ε is 1.3 + 15i across c and −5.7 + 15i along c. Depending on the polarisation, it reflects 47% across c and 58% along c, a contrast of 11 points.", "The absorption of a small sphere of it in water has no strong, clear peak between 0.5 and 5 eV, but rises to 56 μm² per μm³ by 5 eV. The sphere's plasmon needs ε₁ near −3.5 and a small ε₂.", "From 2.59 eV to 3.72 eV, ε₁ is negative for one polarisation and positive for another, and that is the widest of several such stretches. But to count as hyperbolic it has to be larger in size than ε₂ in both, and no such range is 0.05 eV wide. Within that stretch it comes nearest at 3.17 eV, where ε is 1.6 + 10i across c and −1.6 + 10i along c."]}, "run_times": {"this_property": ["r²SCAN single point with independent-particle optics (14 atoms, 216 k-points, 244 bands, k·p interpolation between the k-points): 10 min on 4 vCPUs (Intel Xeon)."]}}